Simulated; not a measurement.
{"formula": "Pb2ZrTiO6", "space_group": "Cm", "property": "band gap", "method": {"name": "HSE06, without phonons or spin–orbit coupling, but for the values that name the coupling", "program": "dft", "known_error": "In our tests on 25 oxides of early transition metals to which it gave 2 to 4 eV, HSE06 missed the measured gap, mostly an edge of absorption, by 0.4 eV on average, and was usually too wide."}, "notes": ["The change that spin–orbit coupling makes to the gap is from HSE06 made self-consistent with it."], "caution": "The crystal's structure or ground state is in some doubt; see the notes after the results.", "values": {"band_gap_eV": 3.89, "gap_type": "direct", "valence_top_at": "Γ", "conduction_bottom_at": "Γ", "least_direct_gap_eV": 3.89, "band_gap_with_spin_orbit_eV": 3.64, "least_direct_gap_with_spin_orbit_eV": 3.64}, "structure": {"cell": {"a": 5.962, "b": 5.804, "c": 7.983, "beta": 90.44}, "sites": [["Pb", "2a", 0, 0, 0], ["Pb", "2a", 0.001, 0, 0.5207], ["Zr", "2a", 0.4454, 0, 0.2727], ["Ti", "2a", 0.4693, 0, 0.7731], ["O", "2a", 0.3984, 0, 0.0136], ["O", "2a", 0.4001, 0, 0.5399], ["O", "4b", 0.1559, 0.2506, 0.7797], ["O", "4b", 0.1641, 0.2363, 0.2844]], "relaxed_in": "r²SCAN", "starting_structure": "a calculated one from the Alexandria database"}, "ground_state": {"method": "r²SCAN", "program": "dft", "energy_above_hull_meV_per_atom": 29, "band_gap_eV": 3.21, "band_gap_with_spin_orbit_eV": 3.0, "magnetic_order": "none"}, "notes_on_the_results": {"notes": ["The remaining notes are on the crystal's structure and ground state.", "Another structure of this formula, one from the Materials Project in space group P4mm, lies 8 meV per atom below the crystal."]}, "run_times": {"this_property": ["HSE06 single point with band energies, 2 runs (10 atoms): 13 s (30 k-points, bands at 2 k-points) and 20 s (48 k-points, bands at 4 k-points) on 16 vCPUs (AMD EPYC).", "HSE06+SOC single point with band energies (10 atoms, 30 k-points, bands at 2 k-points): 60 s on 16 vCPUs (AMD EPYC).", "Together these used 25 vCPU-minutes."]}}